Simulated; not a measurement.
{"material": "amorphous Zr₂Al₂O₇", "defect": "interstitial H", "method": "These results are calculated by density functional theory, in the hybrid HSE06 unless a key names another functional. The film is modelled by 6 periodic cells, with no surface, which were chosen from 8 for a low energy and a wide gap. First the learned potential PET-MAD-S 1.6 quenched them from the melt at about 60 K/ps, with springs to keep hot anions from pairing. r²SCAN then aged each by keeping whichever of over 100 local disturbances lowered it, and r²SCAN+rVV10 relaxed it to zero stress. Plain r²SCAN then relaxed its atoms once more. Each site is a random hollow of a cell. The film only relaxes about the defect, and isn't melted or annealed with it, so an impurity that was there during growth may be bonded otherwise. The search can move the defect by a bond or more, and to another place at each charge. Our plane-wave PAW DFT code relaxed each charge at fixed volume and spin, first in r²SCAN (500 eV) from distorted starts and from the neighbouring charges' structures, and then in HSE06 (450 eV) from the best of those, at Γ. Spin–orbit coupling and zero-point motion are left out. Charged cells have Kumagai and Oba's correction, and vertical levels that of Gake et al., both in our own code, with the film's dielectric constants from perturbation theory in r²SCAN, at Γ in one to three of its cells.", "known_error": "In our tests, mostly on vacancies, H and main-group guests in oxides and nitrides, a site's thermodynamic level in HSE06 moved by 0.05 eV in VASP at the same structures (root mean square), by 0.2 in a cell four times as large, and by 0.2 with 60% more starts, which moved a mean of six sites by 0.1. Most hardly moved, and a few by 1 eV or more. Those starts moved HSE06's vertical levels by 0.4 eV, and formation energies in both HSE06 and r²SCAN by 0.2, apart from two sites in Si₃N₄. Where we compared them, HSE06's gaps of such cells lay from about 1.5 eV under measured ones (SiO₂ and AlN) to about 1 over (Nb₂O₅), so whether a level near an edge is in a real film's gap isn't settled.", "check_against_measurements": "In HSE06, eleven vertical levels in amorphous oxides were 0.9 eV from measured absorption, photoemission and detrapping energies (root mean square), which misses our bar of 0.6, though an absorption also has the attraction that these leave out. The error in a change was 1.2 eV, against 2.1 for predicting none. HSE06's thermodynamic levels in two silicate glasses failed against redox potentials in melts: under 80% of pairs were in order, and changes were worse than predicting none. A melt compensates each charge and these cells don't, and the errors follow the defect's charge, by about 1 eV for each unit.", "definitions": "A level is the Fermi level at which two relaxed charges are equal in energy, whatever barrier lies between them. A vertical level keeps the atoms of its first charge, and has no attraction between electron and hole. Each method's edges are its own highest filled and lowest empty levels of the same cell with nothing added. They can be tail states, and they and the film's own traps can lie on the miscoordinated atoms that a fast quench leaves. U is the level at which a charge gains an electron less that at which it loses one. It is given only at sites where every carrier is on or beside the defect, so its mean needn't be the difference of the mean levels. A carrier counts as spread if under about half of it lies in a sphere of 15 atoms' volume. So small a cell can't hold a shallow, hydrogen-like state. A state with no unpaired electron is spin-restricted. Each method has its own state of each charge, which is the lowest that it found, except that one with a spread carrier has to be 0.7 eV lower to count, and one with a carrier trapped elsewhere 0.5 eV. Charges that weren't tried can be lower, as the film itself can trap further carriers. A bond is any contact within 0.45 Å of the covalent radii's sum that no third atom bridges at over 80°. Formation energies have the Fermi level at the method's own valence edge, and exchange atoms with H₂ molecules. They leave out what the glass itself gained, where undoing the defect shows a gain. An atom's spin or share is that in its Voronoi cell.", "charges_tried": ["+1", "0", "−1"], "site": "6 of 6", "place_angstrom": [8.52, 6.37, 8.24], "the_host_cells_atoms_by_number_of_bonds_in_r2scan": {"Al": {"4": 12, "5": 7, "6": 1}, "O": {"2": 2, "3": 62, "4": 5, "5": 1}, "Zr": {"5": 2, "6": 11, "7": 6, "8": 1}}, "structure_before_relaxing_made_from_the_r2scan_host": {"lattice_angstrom": [[11.048, -0.117, -0.36], [-0.117, 11.041, 0.111], [-0.36, 0.111, 11.042]], "positions_angstrom": {"Al1": [9.02, 8.22, 4.74], "Al2": [2.65, 10.62, 2.35], "Al3": [5.67, 11.03, 6.75], "Al4": [3.94, 6.44, 6.28], "Al5": [9.62, 8.71, 8.34], "Al6": [8.91, 4.61, 0.63], "Al7": [7.13, 10.67, 3.68], "Al8": [0.46, 10.47, 6.82], "Al9": [2.37, 8.99, 0.42], "Al10": [9.7, 0.18, 9.19], "Al11": [9.42, 9.19, 0.56], "Al12": [5.94, 4.72, 7.82], "Al13": [8.61, 5.56, 3.72], "Al14": [2.95, 0.6, 6.79], "Al15": [5.96, 3.73, -0.02], "Al16": [3.17, 3.67, 6.39], "Al17": [4.29, 1.49, 4.34], "Al18": [1.43, 1.29, 10.84], "Al19": [8.94, 4.15, 6.28], "Al20": [6.25, 3.6, 3.49], "O21": [9.26, 1.82, 7.86], "O22": [4.35, 4.64, -0.03], "O23": [7.74, 8.59, 0.64], "O24": [0.22, 1.42, 3.34], "O25": [2.82, 5.28, 5.41], "O26": [0.23, 1.05, 9.61], "O27": [1.49, 5.88, 9.6], "O28": [1.78, 10.68, 0.77], "O29": [10.72, 8.59, 4.51], "O30": [8.55, 9.6, 3.78], "O31": [1.68, 7.55, 1.0], "O32": [3.62, 2.22, 7.44], "O33": [5.72, 3.59, 1.79], "O34": [7.41, 3.96, 7.15], "O35": [0.45, 3.9, 3.93], "O36": [10.13, 4.37, 7.55], "O37": [9.65, 5.37, 5.15], "O38": [1.59, 2.4, 1.07], "O39": [5.91, 9.32, 3.54], "O40": [2.02, 10.0, 6.14], "O41": [4.87, 10.57, 10.47], "O42": [3.09, 2.7, 4.82], "O43": [5.23, 8.0, 10.44], "O44": [5.68, 3.58, 9.15], "O45": [5.26, 7.21, 1.98], "O46": [4.41, 4.82, 7.06], "O47": [6.75, -0.06, 1.81], "O48": [1.39, 3.78, 6.79], "O49": [5.86, 2.08, 4.12], "O50": [8.96, 2.95, 1.48], "O51": [6.36, 1.15, 7.88], "O52": [6.65, 2.02, -0.24], "O53": [7.15, 5.06, 0.29], "O54": [8.7, 8.13, 6.46], "O55": [7.9, 3.97, 3.88], "O56": [1.0, 6.65, 3.8], "O57": [8.74, 3.92, 9.99], "O58": [5.43, 5.19, 3.74], "O59": [5.74, 6.82, 6.0], "O60": [4.36, 0.34, 5.65], "O61": [9.51, 10.76, 1.37], "O62": [3.49, 7.51, 7.73], "O63": [1.48, 9.86, 3.4], "O64": [1.16, 7.09, 6.46], "O65": [2.97, 2.02, 10.27], "O66": [9.52, 2.61, 5.52], "O67": [2.39, 8.85, 9.79], "O68": [6.97, 10.97, 5.52], "O69": [7.81, 7.06, 4.05], "O70": [10.34, 8.38, 1.8], "O71": [2.74, 4.47, 2.14], "O72": [0.64, 3.54, 9.71], "O73": [1.23, 1.02, 7.15], "O74": [7.97, 8.18, 8.98], "O75": [3.69, 7.66, 4.8], "O76": [0.21, 9.27, 8.04], "O77": [6.46, 6.23, 8.55], "O78": [0.48, 5.0, 0.7], "O79": [8.52, 1.05, 3.35], "O80": [5.72, 9.39, 7.47], "O81": [10.39, -0.08, 5.23], "O82": [10.4, 7.07, 8.55], "O83": [3.71, 9.41, 1.6], "O84": [3.69, 10.89, 8.27], "O85": [8.41, 0.96, 10.11], "O86": [9.07, 6.34, 10.84], "O87": [3.33, 1.05, 2.92], "O88": [9.8, 9.58, 10.03], "O89": [9.45, 5.4, 2.22], "O90": [9.04, 10.43, 7.76], "Zr91": [1.86, 2.72, 3.06], "Zr92": [5.63, 7.43, 3.99], "Zr93": [5.73, 9.27, 1.1], "Zr94": [1.75, 8.39, 4.85], "Zr95": [8.14, 1.14, 1.0], "Zr96": [4.26, 9.05, 9.01], "Zr97": [6.95, 7.81, 7.28], "Zr98": [9.71, 2.69, 3.41], "Zr99": [2.29, 4.18, 0.01], "Zr100": [0.23, 2.64, 8.04], "Zr101": [0.19, 6.7, 1.95], "Zr102": [4.57, 1.44, 9.24], "Zr103": [10.38, 5.26, 9.42], "Zr104": [4.54, 5.3, 1.92], "Zr105": [7.62, 2.53, 8.98], "Zr106": [0.82, 5.32, 5.46], "Zr107": [10.43, 10.3, 3.2], "Zr108": [8.82, 0.69, 6.12], "Zr109": [1.4, 7.54, 8.45], "Zr110": [7.1, 7.05, 10.41], "H111": [8.52, 6.37, 8.24]}}, "gap_in_hse06_ev": 5.43, "gap_in_r2scan_ev": 4.22, "levels": [{"charges": "+1/0", "above_valence_edge_in_hse06_ev": 4.59, "below_conduction_edge_in_hse06_ev": 0.84, "above_valence_edge_in_r2scan_ev": 3.75, "notes_on_hse06": ["Here a carrier lies mainly on the film's atoms beyond the defect's first neighbours at charge 0, in a trap that the film has anyway or that the defect made."]}, {"charges": "0/−1", "above_valence_edge_in_hse06_ev": 2.99, "below_conduction_edge_in_hse06_ev": 2.45, "above_valence_edge_in_r2scan_ev": 2.09, "notes_on_hse06": ["Here a carrier lies mainly on the film's atoms beyond the defect's first neighbours at charge 0, in a trap that the film has anyway or that the defect made."]}, {"charges": "+1/−1", "above_valence_edge_in_hse06_ev": 3.79, "below_conduction_edge_in_hse06_ev": 1.64, "above_valence_edge_in_r2scan_ev": 2.92}], "vertical_levels": [{"from_charge": "−1", "to_charge": "0", "above_valence_edge_in_hse06_ev": 0.37, "below_conduction_edge_in_hse06_ev": 5.07}], "states_in_hse06": [{"charge": "+1", "unpaired_electrons": 0, "carriers": "on or beside the defect", "lowest_of_the_charges_tried_at_fermi_levels": "below 3.79 eV", "formation_energy_in_hse06_ev": -3.59, "formation_energy_in_r2scan_ev": -2.68, "correction_included_in_hse06_ev": 0.13, "bonds_of_the_added_H": "O at 1.01 Å", "unpaired_electrons_tried_in_either_method": [0], "starts": {"HSE06": 1, "r²SCAN": 23}, "largest_force_ev_per_angstrom": 0.023, "relaxed_positions_of_atoms_that_moved_over_0.15_angstrom": {"O27": [1.61, 6.1, 9.82], "O72": [0.75, 3.7, 9.61], "Zr99": [2.34, 4.01, 0.08], "Zr109": [1.4, 7.65, 8.34], "H111": [12.61, 6.58, 10.27]}}, {"charge": "0", "unpaired_electrons": 1, "carriers": "some trapped elsewhere in the film", "formation_energy_in_hse06_ev": 1.01, "formation_energy_in_r2scan_ev": 1.06, "bonds_of_the_added_H": "O at 1.01 Å", "atoms_with_most_spin": [{"atom": "Zr99", "spin": 0.37, "from_the_added_atom_angstrom": 2.6, "bonds": "O at 2.05, O at 2.08, O at 2.14, O at 2.14, O at 2.18, O at 2.43, O at 2.67 Å"}, {"atom": "Zr104", "spin": 0.3, "from_the_added_atom_angstrom": 3.7, "bonds": "O at 2.03, O at 2.05, O at 2.07, O at 2.10, O at 2.10 Å"}], "other_minima": [{"uncorrected_energy_over_this_in_hse06_ev": 0.59, "unpaired_electrons": 1, "carriers": "on or beside the defect"}], "unpaired_electrons_tried_in_either_method": [1], "starts": {"HSE06": 3, "r²SCAN": 24}, "largest_force_ev_per_angstrom": 0.015, "relaxed_positions_of_atoms_that_moved_over_0.15_angstrom": {"O22": [4.37, 4.47, -0.06], "O27": [1.57, 6.14, 9.83], "O31": [1.58, 7.58, 0.84], "O49": [5.79, 2.2, 4.19], "O71": [2.85, 4.24, 2.3], "O72": [0.77, 3.73, 9.64], "Zr99": [2.35, 4.09, 0.18], "Zr109": [1.39, 7.67, 8.34], "H111": [12.58, 6.62, 10.29]}}, {"charge": "−1", "unpaired_electrons": 0, "lowest_of_the_charges_tried_at_fermi_levels": "above 3.79 eV", "formation_energy_in_hse06_ev": 3.99, "formation_energy_in_r2scan_ev": 3.15, "correction_included_in_hse06_ev": 0.1, "bonds_of_the_added_H": "Zr at 1.99, Zr at 2.02 Å", "other_minima": [{"uncorrected_energy_over_this_in_hse06_ev": 0.09, "unpaired_electrons": 0}], "unpaired_electrons_tried_in_either_method": [0], "starts": {"HSE06": 2, "r²SCAN": 16}, "largest_force_ev_per_angstrom": 0.025, "relaxed_positions_of_atoms_that_moved_over_0.15_angstrom": {"O22": [4.38, 4.41, -0.07], "O31": [1.27, 7.82, 0.82], "O65": [3.02, 1.74, 10.22], "O70": [10.19, 8.4, 1.91], "O71": [2.89, 4.27, 2.28], "O72": [0.79, 3.61, 9.71], "O84": [3.87, 10.88, 8.16], "Zr99": [2.31, 4.34, 0.13], "H111": [13.71, 6.09, 11.51]}}]}